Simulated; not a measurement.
{"property": "segregation of a dopant, solute or vacancy to a planar fault", "host": "Ru", "host_structure": "fcc", "fault": "intrinsic stacking fault on (1 1 1)", "guest": "Li on a site of Ru", "series": ["Guests on sites of Ru at the intrinsic stacking fault on (1 1 1) in fcc Ru"], "definition": "A segregation energy is that of the cell with the guest at a site, less that with it at the reference, 12.0 Å from the fault's middle. A negative one means that the fault binds the guest.", "method": "r²SCAN in VASP 6.6.1, with plane waves and PAW, in a fixed periodic cell of 132 sites, in which the faults lie 24 Å apart and the guest 9.3 Å from its images. The learned potential PET-MAD, which knows no charge, relaxed 15 starts, with the guest or its neighbours pushed off each site. r²SCAN relaxed every atom, from each ideal site, with no shake to break a start's symmetry. It took the PAW files Ru and Li_sv, and our own optimiser moved the atoms. Any Bader charges are critic2's, on VASP's grid, and any moments are within the PAW spheres. The plane waves had a cutoff of 520 eV, with Gaussian smearing of 0.2 eV, and energies are taken to zero width. It was relaxed on 4×4×1 k-points, and its energy is on 7×7×2. Each final structure was run with and without spin, on the coarser mesh, and the lower state kept. PBEsol and RPBE repeated the main sites as single points on r²SCAN's structures, at 520 and 520 eV. The structures were scaled by 0.993 for PBEsol and 1.009 for RPBE, which brings the pure host to that functional's own volume. There is no spin–orbit coupling, and no vibration or temperature. Neighbours are listed out to 3.27 Å, or to 1.22 times the nearest one's distance if that is more. The clean fault's and the perfect crystal's values are from smaller cells, with their own meshes and cutoffs.", "known_errors": "No segregation energy has been checked directly. The changes that they imply in an intrinsic fault's energy missed their check against four measured alloys of Cu and Ag, with 5 to 10% of solute: all fell, as measured, but the median error was 75% (8 mJ/m²), and the three of Cu fell too far. Wider or longer cells, or denser k-meshes, moved the energies of ten substitutional solutes in nonmagnetic elemental metals by 0.005 eV (5%) on average, and at most by 0.02. Larger cells weren't tried in compounds. A search with three times the starts and no symmetry changed one of 13 cases drawn at random, none of them an interstitial, by over 0.01 eV. That was Ni in TiN, by 0.06, which can leave its site in several directions. A metal's expansion is an estimate, corrected by the finer mesh's stress and a guessed stiffness, and can differ by 0.05 Å from its relaxed structure's. Any checks and tests that are quoted were made in another program, our DFT code, on like cells. On six nonmagnetic solutes in metals, the two programs' segregation energies differed on average by 0.005 eV (6%) in r²SCAN, and 0.006 (9%) in PBEsol and RPBE.", "segregation_energy_on_the_site_nearest_the_fault's_middle_eV": {"r2SCAN": 0.17, "PBEsol": 0.172, "RPBE": 0.176}, "agreement": "The methods agree on the sign. They span 0.006, or 3% of their mean size.", "lowest_site_near_the_fault": {"height_ang": -5.43, "segregation_energy_eV": {"r2SCAN": -0.103, "PBEsol": -0.099, "RPBE": -0.095}}, "sites": [{"height_ang": -1.05, "segregation_energy_eV": {"r2SCAN": 0.17, "PBEsol": 0.172, "RPBE": 0.176}, "r2SCAN": {"without_the_guest": {"stacking": "hexagonal", "neighbours_ang": "3 Ru at 2.614, 3 Ru at 2.658, 6 Ru at 2.677"}, "neighbours_ang": "3 Ru at 2.662, 9 Ru at 2.672", "move_off_the_site_ang": 0.07, "bader_charge_e": 0.8, "segregation_on_the_coarser_mesh_eV": 0.189}}, {"height_ang": -3.22, "segregation_energy_eV": {"r2SCAN": -0.002, "PBEsol": -0.001, "RPBE": 0.002}, "r2SCAN": {"without_the_guest": {"stacking": "cubic", "neighbours_ang": "3 Ru at 2.658, 6 Ru at 2.677, 3 Ru at 2.696"}, "neighbours_ang": "3 Ru at 2.691, 3 Ru at 2.698, 6 Ru at 2.710", "move_off_the_site_ang": 0.05, "bader_charge_e": 0.8, "segregation_on_the_coarser_mesh_eV": 0.056}}, {"height_ang": -5.43, "segregation_energy_eV": {"r2SCAN": -0.103, "PBEsol": -0.099, "RPBE": -0.095}, "r2SCAN": {"without_the_guest": {"stacking": "cubic", "neighbours_ang": "3 Ru at 2.666, 6 Ru at 2.677, 3 Ru at 2.696"}, "neighbours_ang": "6 Ru at 2.710, 6 Ru at 2.717", "move_off_the_site_ang": 0.02, "bader_charge_e": 0.8, "segregation_on_the_coarser_mesh_eV": -0.076}}, {"height_ang": -9.79, "segregation_energy_eV": {"r2SCAN": -0.019}, "r2SCAN": {"without_the_guest": {"stacking": "cubic", "neighbours_ang": "9 Ru at 2.676, 3 Ru at 2.682"}, "neighbours_ang": "12 Ru at 2.712", "move_off_the_site_ang": 0.0, "bader_charge_e": 0.8, "segregation_on_the_coarser_mesh_eV": -0.025}}, {"height_ang": -11.97, "role": "the reference", "stands_at_eV": 0.0, "r2SCAN": {"without_the_guest": {"stacking": "cubic", "neighbours_ang": "12 Ru at 2.676"}, "neighbours_ang": "12 Ru at 2.711", "move_off_the_site_ang": 0.0, "bader_charge_e": 0.8}}], "change_in_the_fault's_energy_for_each_percent_of_those_sites_mJ_per_m2": {"about": "It's an estimate for dilute guests spread at random, with no segregation. One part sums the energies on the 6 atomic planes of Ru nearest the fault, and is uncertain by about 2.9, from the reference alone. The other is from the fault's own stress, as each per cent changes the lattice by −0.011%, taken as alike along all axes.", "r2SCAN": 4.1, "its_parts": {"from_the_sites": 3.3, "from_the_lattice": 0.8}}, "relaxation_volume_at_the_reference_from_the_cell's_pressure_r2SCAN_ang3": -0.4, "clean_fault_r2SCAN": {"energy_mJ_per_m2": -605, "expansion_along_the_normal_ang": -0.1, "volume_for_each_site_ang3": 13.51}, "perfect_crystal_r2SCAN": {"space_group": "Fm-3m (225)", "unstrained_cell_to_which_the_indices_refer": {"a_ang": 3.786, "b_ang": 3.786, "c_ang": 3.786, "alpha": 90.0, "beta": 90.0, "gamma": 90.0}, "bulk_modulus_at_fixed_shape_and_sites_GPa": 333}, "structures_r2SCAN": {"about": "The atoms are those nearest the guest, in Å from it, with z along the fault's normal.", "cell_ang": [[8.031, -4.637, 0.0], [0.0, 9.273, 0.0], [0.0, 0.0, 23.945]], "at_a_height_of_-1.05_ang": ["Li 0.000 0.000 0.000", "Ru 1.370 0.791 -2.141", "Ru 0.000 -1.581 -2.141", "Ru -1.370 0.791 -2.141", "Ru 1.333 2.314 0.071", "Ru 2.670 -0.003 0.071", "Ru -1.338 -2.311 0.071", "Ru 1.338 -2.311 0.071", "Ru -2.670 -0.003 0.071", "Ru -1.333 2.314 0.071", "Ru 1.319 0.762 2.198", "Ru 0.000 -1.523 2.198", "Ru -1.319 0.762 2.198", "Ru -2.665 -1.539 -2.074", "Ru 2.665 -1.539 -2.074", "Ru 0.000 3.077 -2.074", "Ru -2.670 -1.541 2.169", "Ru 2.670 -1.541 2.169", "Ru 0.000 3.083 2.169", "Ru 0.000 0.000 4.323", "Ru -1.330 -0.768 -4.303", "Ru 0.000 1.536 -4.303", "Ru 1.330 -0.768 -4.303", "Ru 2.680 3.077 -2.090", "Ru 4.005 0.782 -2.090", "Ru -1.325 -3.859 -2.090", "Ru 1.325 -3.859 -2.090", "Ru -4.005 0.782 -2.090", "Ru -2.680 3.077 -2.090", "Ru 1.338 -3.865 2.176"], "at_the_reference": ["Li 0.000 0.000 0.000", "Ru 1.354 2.346 0.000", "Ru 2.709 0.000 0.000", "Ru -1.354 -2.346 0.000", "Ru 1.354 -2.346 0.000", "Ru -2.709 0.000 0.000", "Ru -1.354 2.346 0.000", "Ru 1.361 0.786 -2.212", "Ru -1.361 -0.786 2.212", "Ru 1.361 -0.786 2.212", "Ru 0.000 -1.571 -2.212", "Ru 0.000 1.571 2.212", "Ru -1.361 0.786 -2.212", "Ru 2.657 1.534 2.167", "Ru -2.657 -1.534 -2.167", "Ru 0.000 -3.068 2.167", "Ru 2.657 -1.534 -2.167", "Ru -2.657 1.534 2.167", "Ru 0.000 3.068 -2.167", "Ru -4.006 -0.778 2.189", "Ru 2.677 3.080 -2.189", "Ru -2.677 -3.080 2.189", "Ru 4.006 0.778 -2.189", "Ru -1.329 -3.858 -2.189", "Ru 2.677 -3.080 2.189", "Ru 1.329 -3.858 -2.189", "Ru 4.006 -0.778 2.189", "Ru -4.006 0.778 -2.189", "Ru -1.329 3.858 2.189", "Ru -2.677 3.080 -2.189"]}, "run_times": ["r²SCAN relaxation of the perfect crystal, in VASP (1 atoms): 294 s on 16 vCPUs (AMD EPYC).", "r²SCAN relaxation of a fault, with single points of it and of the perfect crystal, in VASP (11 atoms): 1,839 s on 32 vCPUs (AMD EPYC).", "a search of a guest's sites and forms on the learned potential PET-MAD (132 atoms): 43 s on 16 vCPUs (Intel Xeon).", "r²SCAN runs of the wide cell without a guest, in VASP, 2 runs (132 atoms): 7,046 to 8,462 s each on 32 vCPUs (AMD EPYC).", "r²SCAN relaxation and single point of a guest at one site, in VASP, 5 runs (132 atoms): 11,489 to 20,159 s each on 32 vCPUs (AMD EPYC).", "PBEsol search for the perfect crystal's volume, in VASP (1 atoms): 49 s on 16 vCPUs (AMD EPYC).", "PBEsol single points on r²SCAN's structures, in VASP, 4 runs (132 atoms): 7,300 to 10,627 s each on 32 vCPUs (AMD EPYC).", "RPBE search for the perfect crystal's volume, in VASP (1 atoms): 65 s on 16 vCPUs (AMD EPYC).", "RPBE single points on r²SCAN's structures, in VASP, 4 runs (132 atoms): 5,793 to 8,022 s each on 32 vCPUs (AMD EPYC, Intel Xeon)."]}